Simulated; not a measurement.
{"formula": "Cs4Re6S13", "space_group": "C2/c", "property": "band gap", "method": {"name": "HSE06, without phonons or spin–orbit coupling, but for the values that name the coupling", "program": "dft", "known_error": "In our tests on 150 semiconductors to which it gave 1 to 4 eV, HSE06 missed the measured gap by 0.3 eV on average, and was up to about 1 eV too narrow in ionic ones."}, "notes": ["The change that spin–orbit coupling makes to the gap is from HSE06 made self-consistent with it.", "In our tests on 16 gaps under 4 eV, HSE06 with the coupling was 0.2 eV narrower than measured on average, and it can be 1 eV narrower in an ionic crystal.", "Coordinates of k are in the reciprocal axes of the conventional cell."], "structure": {"cell": {"a": 9.989, "b": 17.112, "c": 13.626, "beta": 100.75}, "sites": [["Cs", "8f", 0.2033, 0.0194, 0.2769], ["Cs", "8f", 0.2184, 0.3781, 0.419], ["Re", "8f", 0.1326, 0.2153, 0.079], ["Re", "8f", 0.1415, 0.2048, 0.89], ["Re", "8f", 0.1511, 0.3422, 0.9773], ["S", "4e", 0, 0.8609, 0.25], ["S", "8f", 0.0077, 0.464, 0.937], ["S", "8f", 0.0418, 0.1799, 0.3268], ["S", "8f", 0.0482, 0.2614, 0.5518], ["S", "8f", 0.1319, 0.0899, 0.9946], ["S", "8f", 0.1481, 0.3431, 0.1535], ["S", "8f", 0.1659, 0.3235, 0.8043]], "relaxed_in": "r²SCAN+rVV10", "starting_structure": "a measured one from the Crystallography Open Database"}, "values": {"band_gap_eV": 2.2, "gap_type": "direct", "valence_top_at": "zone-boundary point k = (0, 1, 0)", "conduction_bottom_at": "zone-boundary point k = (0, 1, 0)", "least_direct_gap_eV": 2.2, "band_gap_with_spin_orbit_eV": 2.13, "least_direct_gap_with_spin_orbit_eV": 2.13}, "ground_state": {"method": "r²SCAN+rVV10", "program": "dft", "energy_above_hull_meV_per_atom": 0, "band_gap_eV": 1.58, "band_gap_with_spin_orbit_eV": 1.54, "magnetic_order": "none"}, "run_times": {"this_property": ["HSE06 single point with band energies, 2 runs (46 atoms): 23 s (3 k-points, bands at 1 k-point) and 59 s (5 k-points, bands at 5 k-points) on 32 vCPUs (AMD EPYC).", "HSE06+SOC single point with band energies (46 atoms, 3 k-points, bands at 1 k-point): 2.6 min on 32 vCPUs (AMD EPYC).", "Together these used 2.1 vCPU-hours."]}}